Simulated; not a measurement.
{"formula": "LaPd2As2", "space_group": "I4/mmm", "property": "the elastic constants, and the bulk, shear and Young's moduli, in a hybrid", "method": {"name": "small strains in a hybrid, starting from the crystal as relaxed in B3LYP", "program": "dft", "run_in": "B3LYP", "as_run": ["There are no elastic constants in B3LYP. A strained cell's energy doesn't fit a stress that is linear in the strain, as happens near an instability. That was in r²SCAN at B3LYP's lattice, where the cells are first relaxed, so none was run in B3LYP."], "in_general": "The crystal is strained slightly along each independent direction, in the hybrid that relaxed it and its own magnetic order. Each cell's atoms are relaxed on a coarse k-mesh, and r²SCAN's change of stress on a fine one corrects for that, except in a magnetic or correlated insulator, or where a strain nearly closes r²SCAN's gap. The moduli are Hill's means at 0 K. The DFT code relaxes the crystal and each strained cell's atoms, and gives the stresses. Our own scripts combine them and fit the constants."}, "values": {"bulk_modulus_in_GPa": null, "shear_modulus_in_GPa": null, "Young's_modulus_in_GPa": null}, "structure": {"cell": {"a": 4.464, "c": 10.335}, "sites": [["La", "2a", 0, 0, 0], ["Pd", "4d", 0, 0.5, 0.25], ["As", "4e", 0, 0, 0.3775]], "relaxed_in": "B3LYP", "starting_structure": "a calculated one from the Materials Project"}, "notes_on_the_results": {"notes": ["There are no elastic constants in B3LYP. A strained cell's energy doesn't fit a stress that is linear in the strain, as happens near an instability. That was in r²SCAN at B3LYP's lattice, where the cells are first relaxed, so none was run in B3LYP."]}, "run_times": {"this_calculation": ["r²SCAN relaxation in a fixed cell for the elastic constants, 5 runs (5 atoms, 15×15×15 k-mesh): from 26 s (3 steps) to 9.8 min (12 steps) on 16 vCPUs, summing to 18 min."]}}